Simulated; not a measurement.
{"formula": "C4H12CuN8", "space_group": "P-1", "property": "band gap", "method": {"name": "HSE06, without phonons or spin–orbit coupling", "program": "dft", "known_error": "In our tests on 44 magnetic insulators of 3d metals, HSE06 missed the measured gap, mostly an edge of absorption, by 0.7 eV on average, and was usually too wide."}, "notes": ["Whether the gap is direct is judged in the zone of the magnetic cell, which is twice as large as the crystal's primitive cell and folds its bands.", "Excitations within a partly filled d shell can absorb light far below this gap.", "The remaining notes are on the crystal's structure and ground state.", "r²SCAN makes azides too stable beside N₂. So an azide can seem stable though the real one would release energy by giving off N₂.", "r²SCAN+rVV10 can choose the wrong magnetic order, or give one to a crystal that really has none."], "caution": "The crystal's structure or ground state is in some doubt; see the notes after the results.", "values": {"band_gap_eV": 3.03, "gap_type": "direct", "least_direct_gap_eV": 3.03, "sizes_of_the_largest_moments_within_atomic_spheres_μB": {"Cu": 0.67}}, "structure": {"cell": {"a": 6.665, "b": 7.089, "c": 9.967, "alpha": 109.15, "beta": 93.19, "gamma": 101.29}, "sites": [["Cu", "2i", 0.1898, 0.1986, 0.0607], ["C", "2i", 0.1341, 0.2347, 0.363], ["C", "2i", 0.1409, 0.5615, 0.3101], ["C", "2i", 0.2189, 0.4651, 0.4116], ["C", "2i", 0.4426, 0.118, 0.2845], ["N", "2i", 0.1098, 0.2628, 0.8835], ["N", "2i", 0.1769, 0.9084, 0.9346], ["N", "2i", 0.2241, 0.2619, 0.7955], ["N", "2i", 0.2256, 0.4974, 0.1734], ["N", "2i", 0.229, 0.1209, 0.2403], ["N", "2i", 0.2997, 0.8141, 0.9527], ["N", "2i", 0.3301, 0.2638, 0.7073], ["N", "2i", 0.4175, 0.7184, 0.9656], ["H", "2i", 0.0273, 0.4851, 0.7126], ["H", "2i", 0.032, 0.8027, 0.6712], ["H", "2i", 0.1614, 0.1805, 0.4522], ["H", "2i", 0.1409, 0.9738, 0.2019], ["H", "2i", 0.1752, 0.5351, 0.5174], ["H", "2i", 0.1823, 0.7294, 0.3594], ["H", "2i", 0.1624, 0.5558, 0.105], ["H", "2i", 0.3811, 0.5597, 0.1905], ["H", "2i", 0.3875, 0.5018, 0.4248], ["H", "2i", 0.453, 0.0821, 0.3832], ["H", "2i", 0.4562, 0.7328, 0.6974], ["H", "2i", 0.4953, 0.0028, 0.2012]], "relaxed_in": "r²SCAN+rVV10", "starting_structure": "a measured one from the Crystallography Open Database"}, "ground_state": {"method": "r²SCAN+rVV10", "program": "dft", "energy_above_hull_meV_per_atom": 261, "band_gap_eV": 1.29, "magnetic_order": "antiferromagnetic"}, "notes_on_the_results": {"notes": ["The remaining notes are on the crystal's structure and ground state.", "The crystal's relaxation moved far from the starting structure.", "Its volume ends 8% smaller than in the measured structure from which it began. The calculation leaves out thermal and zero-point expansion."]}, "run_times": {"this_property": ["HSE06 single point with band energies (100 atoms, 8 k-points, bands at 4 k-points, spin-polarised): 90 s on 32 vCPUs (AMD EPYC)."]}}